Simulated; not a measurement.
{"film": "amorphous In–Ga oxide (In:Ga = 2:1)", "defect": "one added H", "method": "Plane-wave PAW DFT in VASP 6.6.1, with the potentials In_d, Ga_d_GW, Zn, O and H, at 450 eV, in a periodic amorphous cell of about 72 metal atoms, made self-consistent at the one k-point (¼, ¼, ¼). Each run begins with a rough one in PBEsol, which in a charged cell gives a BRMIX warning, as it starts from neutral atoms. Every run is a single point at a structure that r²SCAN relaxed in our DFT code, in a cell that a learned potential had quenched. A defect's structure is a minimum from a search about one site. It needn't be the lowest there, nor its charge the stable one. The cell has one defect for about 100 O, and a uniform background cancels any charge. Its O are matched to the perfect film's by the least movement, which also names any vacant site, and a distance from the defect is from the nearest of that site and its H. r²SCAN and LAK are meta-GGAs, and HSE06 is a screened hybrid. A quadrupole coupling, as NMR sees it, is C_Q = eQV_zz/h, where V_zz is the largest principal value in size of the electric field gradient at the nucleus, with the atoms at rest and no spin. η is that tensor's asymmetry, from 0 to 1, and near 1 the sign of C_Q means little. Q is 2.85783 for ²H, −25.58 for ¹⁷O, 772 for ¹¹⁵In, 107 for ⁷¹Ga and 122 for ⁶⁷Zn, in mb (Pyykkö, Mol. Phys. 116, 1328, 2018), the last good to 8%. The cores are frozen, so their polarisation is left out. The atoms described are any H, any hydroxyl's O, the nearest metal to any H on metal and, where electrons are trapped, the nearby metal or pair of metals whose spheres gain most s electrons in r²SCAN. Beside an H, those must also match the metals that hold the electrons in our DFT code. If that leaves no O or no metal, the most changed one is added, which is that within 4 Å whose 1s level the defect moves most, up or down. In, Ga and Zn count as bonded to O within 2.65, 2.35 and 2.5 Å, and to H within 2.45, 2.2 and 2.25, and H to O within 1.3.", "film's_making": "The film is modelled by 8 cubic, periodic and stoichiometric cells of 180 atoms, with no surface and no hydrogen of their own. A learned potential cooled each from a melt, at 10 K/ps from 1,900 to 700 K, at no pressure. r²SCAN relaxed the cells to zero pressure, though a cube keeps a shear stress of about 1 GPa, and aged them: it put a vacancy (neutral, and +2) or a proton at each O, or a hydride beside each metal atom, relaxed, undid that and relaxed again, and kept any form that was over 0.04 eV lower with no O–O or metal–metal bond. A wider search can still find lower ones. A sputtered or ALD film isn't made so, and its structure may differ.", "known_errors": "Against PySCF's r²SCAN with all electrons in 11 small molecules, the gradients at In, Ga and Zn were on average 10 to 12% too small with the usual potentials, and 2 to 4% with semicore ones, which free the next s and p shells. With either they were about 4% too small at O, and 3% too large at H. In four cells of amorphous InGaZnO₄, semicore potentials raised In's by 10%, Ga's by 9% and Zn's by 4%. No value here is corrected for that. In five defects' cells with the usual potentials, a cutoff of 600 eV or four k-points moved an element's in r²SCAN by under 1% on average. No larger cell was tried, and no second code has repeated a film.", "lab_check": "Against seven measured couplings of Zn, Ga and O in crystalline oxides and hydroxides, r²SCAN's median miss was 20%, which misses our bar of 15%, LAK's 20% and HSE06's 18%. r²SCAN's were 20 to 26% too small at three Ga, 43% at the one Zn, and up to 17% too large at three O. With semicore potentials, which we tried afterwards, its median miss was 18%. We found none at In or H, or in a film.", "series": "Quadrupole couplings: added H atoms in amorphous In–Ga oxide (In:Ga = 2:1)", "cell": {"name": "cell 4, site 168", "atoms_with_no_defect": "In48 Ga24 O108", "side_Å": 13.19, "film's_density_g/cm³": 6.44}, "charge": "−1", "hydrogen_is": "a hydroxyl", "atoms_within_4_Å_of_the_defect_or_described_below,_by_their_numbers_in_this_cell,_xyz_in_Å": "H 180: 0.00 0.00 0.00; O 151: 0.23 -0.48 0.82; O 116: 0.01 1.04 -1.43; Ga 69: 1.03 -2.03 0.05; Ga 56: -1.51 1.80 -0.69; O 158: -1.19 1.82 1.16; O 168: -0.05 -2.08 -1.57; In 36: -1.54 -0.46 2.10; O 171: 2.45 -0.92 -0.58; In 20: 2.28 1.09 -1.14; O 87: -2.31 -1.49 0.48; Ga 70: 0.44 2.61 1.47; O 136: 1.72 2.74 0.02; Ga 71: -1.62 -2.76 -0.65; O 97: -3.19 1.08 -0.87; O 169: 1.99 -2.33 1.66; In 42: 0.15 0.76 -3.50; O 145: -0.19 -3.62 0.41; O 153: 1.82 2.20 2.63; O 125: 2.27 0.46 -3.17; In 23: 3.70 -0.92 1.04; Ga 50: -0.47 0.34 4.46", "about_this_form": ["In r²SCAN this form's highest filled level lies over the conduction edge or within 0.3 eV of it, so in a larger cell the band may take its electrons.", "Its H is bonded as at charge +1, and metals nearby trap the two further electrons. Except in Ga-rich films with no In, such forms nearly always lie over their site's form at +1 in HSE06, even with the Fermi level at the conduction edge.", "The film doesn't go back once this defect is undone, so its changes include a lasting rearrangement."], "nuclei": [{"nucleus": "²H of atom 180", "is": "a hydroxyl's H", "neighbours_(and_how_many_O_each_metal_has)": "nearest O at 0.981 and 1.77 Å; its O has Ga at 1.90 Å (5 O), In at 2.19 Å (5 O)", "C_Q_MHz": {"r²SCAN": 0.24, "LAK": 0.238, "HSE06": 0.241}, "η": {"r²SCAN": 0.08, "LAK": 0.09, "HSE06": 0.08}}, {"nucleus": "¹⁷O of atom 151", "is": "a hydroxyl's O", "neighbours_(and_how_many_O_each_metal_has)": "Ga at 1.90 Å (5 O), In at 2.19 Å (5 O); H at 0.981 Å", "from_the_defect_Å": 0.98, "in_the_perfect_film": "Ga at 1.85 Å (5 O), In at 2.04 Å (5 O), In at 2.14 Å (5 O)", "moved_from_there_Å": 2.28, "in_the_perfect_film_in_r²SCAN": {"C_Q_MHz": 4.84, "η": 0.4}, "C_Q_MHz": {"r²SCAN": -5.46, "LAK": -5.75, "HSE06": -5.48}, "η": {"r²SCAN": 0.79, "LAK": 0.67, "HSE06": 0.83}}, {"nucleus": "¹¹⁵In of atom 36", "is": "a metal with a share of the trapped electrons", "neighbours": "O at 2.07, 2.19, 2.39, 2.43 and 2.49 Å; nearest metal Ga at 2.71 Å", "from_the_defect_Å": 2.65, "in_the_perfect_film": "O at 2.03, 2.04, 2.12, 2.21 and 2.28 Å; nearest metal Ga at 3.09 Å", "moved_from_there_Å": 0.37, "s_electrons_gained_in_r²SCAN": 0.12, "in_the_perfect_film_in_r²SCAN": {"C_Q_MHz": -203, "η": 0.76}, "C_Q_MHz": {"r²SCAN": -405, "LAK": -417, "HSE06": -433}, "η": {"r²SCAN": 0.82, "LAK": 0.77, "HSE06": 0.79}}, {"nucleus": "⁷¹Ga of atom 50", "is": "a metal with a share of the trapped electrons", "neighbours": "O at 1.90, 1.96, 2.02 and 2.07 Å; nearest metal In at 2.71 Å", "from_the_defect_Å": 4.5, "in_the_perfect_film": "O at 1.85, 1.88, 1.92, 1.98 and 2.06 Å; nearest metal In at 2.99 Å", "moved_from_there_Å": 0.24, "s_electrons_gained_in_r²SCAN": 0.07, "in_the_perfect_film_in_r²SCAN": {"C_Q_MHz": -9.4, "η": 0.69}, "C_Q_MHz": {"r²SCAN": 5.5, "LAK": 6.5, "HSE06": 6.0}, "η": {"r²SCAN": 0.28, "LAK": 0.23, "HSE06": 0.16}}], "other_atoms_within_4_Å": {"columns": "the atom (and its neighbours), its distance from the defect in Å, C_Q in MHz in the perfect film in r²SCAN, the same here in r²SCAN, LAK and HSE06, and η here in r²SCAN", "rows": ["O 116 (In2Ga) 1.77 5.27 4.92 -4.67 5.13 0.99", "Ga 69 (5 O) 2.27 29.7 15.8 16.3 16.1 0.66", "Ga 56 (4 O) 2.45 -17.9 -14.5 -14.6 -15.1 0.64", "O 158 (In2Ga2, was InGa2) 2.46 4.93 4.08 3.91 4.22 0.86", "O 168 (InGa2) 2.61 4.38 3.89 3.65 4.06 0.53", "O 171 (In2Ga) 2.68 5.04 5.34 5.03 5.50 0.13", "In 20 (6 O) 2.77 -164 -212 -211 -221 0.69", "O 87 (In2Ga) 2.79 5.51 5.41 5.02 5.69 0.54", "Ga 70 (4 O) 3.03 23.0 23.3 23.4 24.3 0.74", "O 136 (In3Ga) 3.24 -1.03 -1.46 -1.37 -1.50 0.54", "Ga 71 (5 O) 3.27 12.8 8.0 8.0 8.2 0.93", "O 97 (In2Ga) 3.48 6.08 5.84 5.42 6.08 0.86", "O 169 (In3Ga) 3.48 -2.58 -3.14 -2.97 -3.23 0.43", "In 42 (5 O) 3.58 -324 290 289 305 0.54", "O 145 (In2Ga2) 3.65 2.67 -2.87 -2.71 -3.02 0.75", "O 153 (InGa2) 3.88 4.78 4.67 4.41 4.78 0.84", "O 125 (In2Ga2) 3.93 1.71 1.88 1.90 -1.94 0.96", "In 23 (5 O) 3.95 -339 -348 -344 -368 0.90"]}, "run_times": ["r²SCAN ground state, with core levels and field gradients, in VASP, 2 runs (180 to 181 atoms): 862 to 1,107 s each on 16 vCPUs (AMD EPYC).", "LAK ground state, with core levels and field gradients, in VASP (181 atoms): 645 s on 16 vCPUs (AMD EPYC).", "HSE06 ground state, with core levels and field gradients, in VASP (181 atoms): 2,463 s on 16 vCPUs (AMD EPYC)."]}